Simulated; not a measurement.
{"material": "Au(001) on SiO₂(0001) (quartz structure)", "family": "metal films on oxides and halides", "design": {"metal": "Au(001)", "substrate": "SiO2(0001)"}, "interface": "Au(001) on SiO₂(0001) (quartz structure)", "metal_structure": "fcc", "model": "A clean film on a clean face, at 0 K. It is strained to a common cell with at least six of its atoms to a layer, and never to a smaller one or a multiple of that, even where the two lattices match, so it usually meets the face at many different sites. The work of adhesion is the work to part them, or twice the metal's surface energy if that is less. The contact angle follows from it by the Young–Dupré equation.", "method": "r²SCAN+rVV10 with PAW, in the DFT code. The learned potential PET-MAD searched for the face's reconstruction and the film's placing, and DFT relaxed the lowest that it found, with the ceramic's lower half held and the film's outer layers rigid. There is no dipole correction. Each material's crystal, the ceramic's surface energy and the metal's were calculated once beforehand, and aren't among this design's timed runs. The crystals are from the DFT code, and a surface energy whose method isn't given above is from the DFT code.", "check_against_measurements": {"summary": "The work of adhesion was compared with published wetting, mostly read at second hand (Harding 1970, Ogino 1973, Li 1992, Gladkikh 2015, and others). Nearly all is of liquid drops, whose works were divided by 0.78, the median ratio of the liquids' measured tensions to the calculated surface energies. On 46 pairs, changes were 0.73 J/m² off, against 0.84 for predicting none, but changes of substrate alone were no better than predicting none, and Fe, Co and Ni on silica came out about 1 J/m² too low. So the least change is supported only for a change of metal. A single contact angle, fitted to all pairs, does better, at 0.60. Pairs that reacted in the laboratory were left out, though some are allowed here, such as Ti on MgO. The angle was not scored, and the height and the barrier are unchecked. Three pairs that were found later, on Y₂O₃ and BaTiO₃, were missed by 0.4 to 0.6 J/m², and leave those figures nearly as they are. Only 16 of the listed crystals were compared, so the rest are unchecked, as are films of Sb, Bi and compounds.", "properties": {"work of adhesion": {"bar": "missed, with an error in a change of 0.73 J/m² where at most 0.45 was allowed, and 73% of signs right where 80% were needed", "least_change_taken_as_resolved": "0.8 J/m²"}}, "failed": {"a work of adhesion's change between two substrates": "an error in a change of 0.68 J/m², against a bar of 0.45 and 0.60 for predicting no change"}}, "work_of_adhesion_J_per_m2": 0.35, "work_to_part_J_per_m2": 0.35, "work_to_part_before_sides_relax_J_per_m2": 0.35, "work_to_part_by_PET_MAD_J_per_m2": 0.06, "given_back_as_sides_relax_J_per_m2": {"film": 0.0, "ceramic": 0.0}, "contact_angle_degrees": 138, "metal_surface_energy_J_per_m2": 1.39, "ceramic_surface_energy_mean_of_both_faces_J_per_m2": 0.79, "first_layer_above_highest_ceramic_atom_angstrom": 3.01, "first_layer_to_nearest_ceramic_atom": {"Au–O": {"least_angstrom": 3.01, "mean_angstrom": 3.27, "film_atoms": 12, "film_atoms_near_the_least": 8, "near_means_within_angstrom": 0.35}, "Au–Si": {"least_angstrom": 3.7, "mean_angstrom": 3.95, "film_atoms": 12, "film_atoms_near_the_least": 8, "near_means_within_angstrom": 0.35}}, "in_the_top_angstrom_of_a_cell_of_the_bare_face": "3 O and 2 Si", "area_angstrom2": 102.8, "film_principal_strains": [0.0292, -0.0097], "angle_as_laid_between_film_shortest_in_plane_bond_and_face_shortest_repeat_degrees": 13.9, "k_mesh": [3, 2, 1], "electron_barrier_with_HSE06_edges_eV": 2.79, "ceramic_HSE06_gap_on_its_mesh_eV": 7.91, "barrier_range_over_the_middle_atoms_eV": 0.11, "barrier_definition": "The bulk's HSE06 conduction edge, lined up on the electrostatic potential at the slab's middle atoms, less the slab's r²SCAN+rVV10 Fermi level. The range is the span of those atoms' line-ups. That span is between single sites of a thin, relaxed slab, and isn't the mean's error. In 173 test designs the innermost atoms alone moved the mean by at most about 0.25 eV.", "structure_relaxed_by_PET_MAD": {"cell_angstrom": [[-7.309, 4.22, 0.0], [-2.436, -12.66, 0.0], [0.0, 0.0, 33.968]], "elements": ["O", "O", "O", "O", "O", "Si", "Si", "Si", "Si", "Si", "O", "O", "O", "O", "O", "O", "O", "O", "O", "O", "Si", "Si", "Si", "Si", "Si", "O", "O", "O", "O", "O", "O", "O", "O", "O", "O", "Si", "Si", "Si", "Si", "Si", "O", "O", "O", "O", "O", "O", "O", "O", "O", "O", "Si", "Si", "Si", "Si", "Si", "O", "O", "O", "O", "O", "O", "O", "O", "O", "O", "Si", "Si", "Si", "Si", "Si", "O", "O", "O", "O", "O", "O", "O", "O", "O", "O", "Si", "Si", "Si", "Si", "Si", "O", "O", "O", "O", "O", "O", "O", "O", "O", "O", "Si", "Si", "Si", "Si", "Si", "O", "O", "O", "O", "O", "O", "O", "O", "O", "O", "Si", "Si", "Si", "Si", "Si", "O", "O", "O", "O", "O", "O", "O", "O", "O", "O", "Si", "Si", "Si", "Si", "Si", "O", "O", "O", "O", "O", "Au", "Au", "Au", "Au", "Au", "Au", "Au", "Au", "Au", "Au", "Au", "Au", "Au", "Au", "Au", "Au", "Au", "Au", "Au", "Au", "Au", "Au", "Au", "Au", "Au", "Au", "Au", "Au", "Au", "Au", "Au", "Au", "Au", "Au", "Au", "Au", "Au", "Au", "Au", "Au", "Au", "Au", "Au", "Au", "Au", "Au", "Au", "Au"], "positions_angstrom": [[-5.462, -10.373, 5.584], [-3.026, -6.153, 5.584], [-7.899, -6.153, 5.584], [-0.59, -1.933, 5.584], [-5.462, -1.933, 5.584], [-6.052, -8.987, 6.124], [-3.616, -4.767, 6.124], [-8.488, -4.767, 6.124], [-1.179, -0.547, 6.124], [-6.052, -0.547, 6.124], [-2.652, -11.983, 5.731], [-7.525, -3.543, 5.731], [-5.089, -7.763, 5.731], [-5.089, 0.677, 5.731], [-2.652, -3.543, 5.731], [-7.515, -8.72, 5.5], [-5.078, -4.5, 5.5], [-2.642, -8.72, 5.5], [-2.642, -0.28, 5.5], [-7.515, -0.28, 5.5], [-8.427, -7.563, 6.151], [-5.991, -3.343, 6.151], [-3.554, -7.563, 6.151], [-3.554, 0.877, 6.151], [-1.118, -3.343, 6.151], [-8.633, -4.883, 7.738], [-6.196, -0.663, 7.738], [-3.76, -4.883, 7.738], [-6.196, -9.103, 7.738], [-1.324, -0.663, 7.738], [-8.295, -7.615, 7.778], [-5.859, -3.395, 7.778], [-3.422, -7.615, 7.778], [-3.422, 0.825, 7.778], [-0.986, -3.395, 7.778], [-7.375, -8.571, 8.711], [-4.939, -4.352, 8.711], [-2.503, -8.571, 8.711], [-2.503, -0.132, 8.711], [-7.375, -0.132, 8.711], [-3.466, -9.734, 9.27], [-8.338, -1.294, 9.27], [-5.902, -5.514, 9.27], [-5.902, 2.926, 9.27], [-3.466, -1.294, 9.27], [-6.67, -7.883, 9.984], [-4.233, -3.663, 9.984], [-1.797, -7.883, 9.984], [-1.797, 0.557, 9.984], [-6.67, 0.557, 9.984], [-6.011, -6.518, 10.525], [-3.574, -2.298, 10.525], [-8.447, -2.298, 10.525], [-3.574, -10.738, 10.525], [-6.011, 1.922, 10.525], [-9.405, -6.737, 11.128], [-6.968, -2.517, 11.128], [-4.532, -6.737, 11.128], [-4.532, 1.703, 11.128], [-2.095, -2.517, 11.128], [-6.96, -5.953, 11.708], [-4.524, -1.733, 11.708], [-2.087, -5.953, 11.708], [-4.524, -10.173, 11.708], [-6.96, 2.487, 11.708], [-8.44, -6.179, 12.306], [-6.004, -1.959, 12.306], [-3.567, -6.179, 12.306], [-6.004, -10.398, 12.306], [-1.131, -1.959, 12.306], [-8.935, -4.778, 12.941], [-6.502, -0.561, 12.944], [-4.066, -4.782, 12.946], [-6.501, -9.001, 12.946], [-1.626, -0.559, 12.943], [-8.426, -7.297, 13.484], [-5.99, -3.078, 13.484], [-3.554, -7.298, 13.483], [-3.554, 1.142, 13.483], [-1.118, -3.078, 13.484], [-7.487, -8.449, 14.102], [-5.052, -4.23, 14.102], [-2.614, -8.451, 14.096], [-2.614, -0.01, 14.098], [-7.488, -0.011, 14.1], [-3.462, -9.701, 14.662], [-8.335, -1.259, 14.674], [-5.9, -5.474, 14.679], [-5.898, 2.964, 14.676], [-3.464, -1.257, 14.667], [-6.697, -7.836, 15.374], [-4.259, -3.618, 15.372], [-1.826, -7.842, 15.371], [-1.825, 0.6, 15.372], [-6.696, 0.6, 15.371], [-6.162, -6.432, 15.937], [-3.725, -2.21, 15.927], [-1.289, -6.437, 15.93], [-3.724, -10.652, 15.924], [-6.161, 2.005, 15.932], [-2.448, -10.987, 16.881], [-7.326, -2.557, 16.89], [-4.89, -6.77, 16.898], [-4.889, 1.665, 16.892], [-2.45, -2.544, 16.885], [-7.203, -5.676, 16.932], [-4.767, -1.451, 16.918], [-2.333, -5.681, 16.922], [-4.765, -9.889, 16.913], [-7.204, 2.758, 16.926], [-2.341, -11.068, 18.496], [-7.214, -2.628, 18.506], [-4.775, -6.849, 18.513], [-4.775, 1.592, 18.508], [-2.34, -2.628, 18.5], [-3.8, -10.854, 19.159], [-1.358, -6.624, 19.176], [-6.23, -6.624, 19.186], [-6.227, 1.821, 19.183], [-3.798, -2.411, 19.165], [-9.062, -8.272, 18.95], [-6.63, -4.052, 18.967], [-4.186, -8.277, 18.957], [-4.191, 0.164, 18.96], [-1.75, -4.053, 18.948], [-7.192, 2.943, 18.53], [-7.195, -5.497, 18.537], [-4.754, -9.717, 18.518], [-4.758, -1.277, 18.523], [-2.319, -5.497, 18.526], [-6.25, -9.904, 19.071], [-3.813, -5.687, 19.084], [-8.694, -5.686, 19.079], [-1.38, -1.468, 19.08], [-6.254, -1.463, 19.072], [-10.65, -1.658, 22.31], [-7.806, -0.95, 22.313], [-9.835, -4.467, 22.306], [-6.994, -3.767, 22.308], [-11.466, 1.151, 22.312], [-11.866, -7.982, 22.313], [-9.022, -7.285, 22.314], [-13.493, -2.358, 22.304], [-11.057, -10.801, 22.316], [-8.212, -10.096, 22.311], [-12.68, -5.169, 22.315], [-14.707, -8.691, 22.316], [-12.481, -0.605, 24.341], [-9.638, 0.1, 24.342], [-11.668, -3.414, 24.341], [-8.824, -2.713, 24.34], [-5.982, -2.011, 24.342], [-13.697, -6.932, 24.344], [-10.853, -6.227, 24.341], [-8.011, -5.526, 24.341], [-12.884, -9.746, 24.342], [-10.042, -9.043, 24.343], [-7.2, -8.339, 24.342], [-9.23, -11.856, 24.342], [-10.654, -1.656, 26.418], [-7.812, -0.953, 26.418], [-9.842, -4.469, 26.418], [-7.0, -3.766, 26.418], [-11.467, 1.157, 26.418], [-11.873, -7.986, 26.418], [-9.03, -7.283, 26.418], [-13.497, -2.359, 26.418], [-11.06, -10.799, 26.418], [-8.218, -10.096, 26.418], [-12.685, -5.173, 26.418], [-14.715, -8.689, 26.418], [-12.482, -0.601, 28.468], [-9.639, 0.102, 28.468], [-11.67, -3.414, 28.468], [-8.827, -2.711, 28.468], [-5.985, -2.008, 28.468], [-13.7, -6.931, 28.468], [-10.858, -6.228, 28.468], [-8.015, -5.524, 28.468], [-12.888, -9.744, 28.468], [-10.045, -9.041, 28.468], [-7.203, -8.338, 28.468], [-9.233, -11.854, 28.468]]}, "structure_relaxed_by_DFT": {"cell_angstrom": [[-7.309, 4.22, 0.0], [-2.436, -12.66, 0.0], [0.0, 0.0, 33.968]], "elements": ["O", "O", "O", "O", "O", "Si", "Si", "Si", "Si", "Si", "O", "O", "O", "O", "O", "O", "O", "O", "O", "O", "Si", "Si", "Si", "Si", "Si", "O", "O", "O", "O", "O", "O", "O", "O", "O", "O", "Si", "Si", "Si", "Si", "Si", "O", "O", "O", "O", "O", "O", "O", "O", "O", "O", "Si", "Si", "Si", "Si", "Si", "O", "O", "O", "O", "O", "O", "O", "O", "O", "O", "Si", "Si", "Si", "Si", "Si", "O", "O", "O", "O", "O", "O", "O", "O", "O", "O", "Si", "Si", "Si", "Si", "Si", "O", "O", "O", "O", "O", "O", "O", "O", "O", "O", "Si", "Si", "Si", "Si", "Si", "O", "O", "O", "O", "O", "O", "O", "O", "O", "O", "Si", "Si", "Si", "Si", "Si", "O", "O", "O", "O", "O", "O", "O", "O", "O", "O", "Si", "Si", "Si", "Si", "Si", "O", "O", "O", "O", "O", "Au", "Au", "Au", "Au", "Au", "Au", "Au", "Au", "Au", "Au", "Au", "Au", "Au", "Au", "Au", "Au", "Au", "Au", "Au", "Au", "Au", "Au", "Au", "Au", "Au", "Au", "Au", "Au", "Au", "Au", "Au", "Au", "Au", "Au", "Au", "Au", "Au", "Au", "Au", "Au", "Au", "Au", "Au", "Au", "Au", "Au", "Au", "Au"], "positions_angstrom": [[-5.462, -10.373, 5.584], [-3.026, -6.153, 5.584], [-7.899, -6.153, 5.584], [-0.59, -1.933, 5.584], [-5.462, -1.933, 5.584], [-6.052, -8.987, 6.124], [-3.616, -4.767, 6.124], [-8.488, -4.767, 6.124], [-1.179, -0.547, 6.124], [-6.052, -0.547, 6.124], [-2.652, -11.983, 5.731], [-7.525, -3.543, 5.731], [-5.089, -7.763, 5.731], [-5.089, 0.677, 5.731], [-2.652, -3.543, 5.731], [-7.515, -8.72, 5.5], [-5.078, -4.5, 5.5], [-2.642, -8.72, 5.5], [-2.642, -0.28, 5.5], [-7.515, -0.28, 5.5], [-8.427, -7.563, 6.151], [-5.991, -3.343, 6.151], [-3.554, -7.563, 6.151], [-3.554, 0.877, 6.151], [-1.118, -3.343, 6.151], [-8.633, -4.883, 7.738], [-6.196, -0.663, 7.738], [-3.76, -4.883, 7.738], [-6.196, -9.103, 7.738], [-1.324, -0.663, 7.738], [-8.295, -7.615, 7.778], [-5.859, -3.395, 7.778], [-3.422, -7.615, 7.778], [-3.422, 0.825, 7.778], [-0.986, -3.395, 7.778], [-7.375, -8.571, 8.711], [-4.939, -4.352, 8.711], [-2.503, -8.571, 8.711], [-2.503, -0.132, 8.711], [-7.375, -0.132, 8.711], [-3.466, -9.734, 9.27], [-8.338, -1.294, 9.27], [-5.902, -5.514, 9.27], [-5.902, 2.926, 9.27], [-3.466, -1.294, 9.27], [-6.67, -7.883, 9.984], [-4.233, -3.663, 9.984], [-1.797, -7.883, 9.984], [-1.797, 0.557, 9.984], [-6.67, 0.557, 9.984], [-6.011, -6.518, 10.525], [-3.574, -2.298, 10.525], [-8.447, -2.298, 10.525], [-3.574, -10.738, 10.525], [-6.011, 1.922, 10.525], [-9.405, -6.737, 11.128], [-6.968, -2.517, 11.128], [-4.532, -6.737, 11.128], [-4.532, 1.703, 11.128], [-2.095, -2.517, 11.128], [-6.96, -5.953, 11.708], [-4.524, -1.733, 11.708], [-2.087, -5.953, 11.708], [-4.524, -10.173, 11.708], [-6.96, 2.487, 11.708], [-8.44, -6.179, 12.306], [-6.004, -1.959, 12.306], [-3.567, -6.179, 12.306], [-6.004, -10.398, 12.306], [-1.131, -1.959, 12.306], [-8.934, -4.771, 12.926], [-6.498, -0.552, 12.926], [-4.061, -4.772, 12.927], [-6.498, -8.992, 12.927], [-1.624, -0.552, 12.926], [-8.434, -7.302, 13.475], [-5.997, -3.082, 13.475], [-3.561, -7.302, 13.474], [-3.561, 1.138, 13.475], [-1.125, -3.082, 13.475], [-7.495, -8.46, 14.087], [-5.058, -4.24, 14.087], [-2.622, -8.46, 14.086], [-2.621, -0.02, 14.087], [-7.495, -0.021, 14.086], [-3.469, -9.724, 14.614], [-8.342, -1.284, 14.616], [-5.905, -5.503, 14.618], [-5.905, 2.937, 14.618], [-3.469, -1.283, 14.616], [-6.706, -7.855, 15.357], [-4.27, -3.634, 15.358], [-1.834, -7.856, 15.357], [-1.834, 0.585, 15.358], [-6.706, 0.584, 15.357], [-6.162, -6.44, 15.9], [-3.726, -2.22, 15.899], [-1.289, -6.442, 15.899], [-3.725, -10.66, 15.898], [-6.162, 1.998, 15.9], [-2.436, -10.98, 16.829], [-7.31, -2.544, 16.83], [-4.874, -6.762, 16.832], [-4.874, 1.676, 16.832], [-2.437, -2.54, 16.831], [-7.202, -5.668, 16.87], [-4.765, -1.446, 16.869], [-2.33, -5.668, 16.867], [-4.765, -9.885, 16.866], [-7.203, 2.77, 16.87], [-2.326, -11.059, 18.454], [-7.198, -2.619, 18.455], [-4.76, -6.841, 18.456], [-4.76, 1.6, 18.457], [-2.325, -2.621, 18.455], [-3.79, -10.855, 19.096], [-1.353, -6.634, 19.098], [-6.224, -6.631, 19.102], [-6.223, 1.81, 19.104], [-3.79, -2.415, 19.099], [-9.033, -8.265, 18.877], [-6.597, -4.045, 18.88], [-4.159, -8.266, 18.88], [-4.16, 0.174, 18.882], [-1.724, -4.046, 18.878], [-7.181, 2.951, 18.482], [-7.183, -5.488, 18.483], [-4.743, -9.709, 18.48], [-4.746, -1.269, 18.482], [-2.307, -5.489, 18.48], [-6.246, -9.884, 19.007], [-3.809, -5.665, 19.01], [-8.684, -5.665, 19.011], [-1.374, -1.446, 19.012], [-6.248, -1.445, 19.008], [-10.653, -1.658, 22.111], [-7.81, -0.946, 22.104], [-9.846, -4.471, 22.092], [-7.005, -3.767, 22.107], [-11.474, 1.152, 22.103], [-11.879, -7.99, 22.098], [-9.036, -7.289, 22.113], [-13.503, -2.364, 22.116], [-11.062, -10.804, 22.115], [-8.219, -10.092, 22.121], [-12.684, -5.173, 22.115], [-14.716, -8.686, 22.114], [-12.485, -0.602, 24.097], [-9.644, 0.1, 24.097], [-11.668, -3.415, 24.097], [-8.828, -2.713, 24.094], [-5.987, -2.01, 24.096], [-13.698, -6.933, 24.1], [-10.859, -6.228, 24.095], [-8.021, -5.523, 24.096], [-12.892, -9.747, 24.096], [-10.053, -9.041, 24.1], [-7.205, -8.337, 24.104], [-9.235, -11.856, 24.103], [-10.657, -1.657, 26.116], [-7.814, -0.954, 26.116], [-9.845, -4.471, 26.116], [-7.002, -3.767, 26.116], [-11.469, 1.156, 26.116], [-11.875, -7.987, 26.116], [-9.033, -7.284, 26.116], [-13.499, -2.361, 26.116], [-11.063, -10.8, 26.116], [-8.221, -10.097, 26.116], [-12.687, -5.174, 26.116], [-14.718, -8.691, 26.116], [-12.484, -0.602, 28.166], [-9.642, 0.101, 28.166], [-11.672, -3.416, 28.166], [-8.83, -2.712, 28.166], [-5.987, -2.009, 28.166], [-13.702, -6.932, 28.166], [-10.86, -6.229, 28.166], [-8.018, -5.526, 28.166], [-12.89, -9.746, 28.166], [-10.048, -9.042, 28.166], [-7.206, -8.339, 28.166], [-9.236, -11.856, 28.166]]}, "run_times": ["search of a film's placings with PET-MAD (183 atoms): 71 s on 16 vCPUs (Intel Xeon).", "r²SCAN+rVV10 relaxation of a slab, 5 runs (48 to 183 atoms): 47 to 404 s each on 16 vCPUs (AMD EPYC, Intel Xeon).", "r²SCAN+rVV10 relaxation of a joined cell (183 atoms): 1,269 s on 16 vCPUs (Intel Xeon).", "r²SCAN+rVV10 relaxation of a bare slab, 2 runs (135 atoms): 89 to 156 s each on 16 vCPUs (AMD EPYC).", "r²SCAN+rVV10 relaxation of a bare film in the DFT code, 2 runs (48 atoms): 118 to 179 s each on 16 vCPUs (AMD EPYC, Intel Xeon).", "r²SCAN+rVV10 single point of a crystal (9 atoms): 11 s on 16 vCPUs (Intel Xeon).", "HSE06 single point of a crystal (9 atoms): 10 s on 16 vCPUs (AMD EPYC).", "r²SCAN+rVV10 single point of a joined cell (183 atoms): 115 s on 16 vCPUs (AMD EPYC)."]}